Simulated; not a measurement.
{"formula": "La2NiRu2", "space_group": "Immm", "property": "optical response and colour of a metal", "method": {"name": "r²SCAN", "program": "dft", "known_error": "In our tests on 21 metals, its reflectance near 633 nm missed the measured one by 4 percentage points in the median, but by 19 to 28 in copper, TiN and AuAl₂, and in an earlier test by 38 in VN."}, "notes": ["The spectrum is that of independent particles, without local fields or spin–orbit coupling. The free electrons' damping isn't calculated, but taken as 0.1 eV. The transitions between bands are smeared by 0.1 eV, and their lifetimes, which would smooth peaks and dips, are left out.", "A reflectance is a flat surface's at normal incidence, and the colour is that of its mirror reflection in daylight. They and ε are means over polarisations. The film is free-standing and has that mean ε, and the sunlight is AM1.5G. The sphere is far smaller than the wavelength, and a value for a range is a mean over photon energy.", "r²SCAN misplaces the f levels of La, so the transitions from or to them are unreliable.", "The lowest plasmon is taken as the first energy at which ε₁ rises through zero with an ε₂ under 2, or under 5 if that zero is sharp. The strongest peak of energy loss can lie far higher. Over 8 eV ε₁ often grazes zero, so the plasmon can be many eV wide, and another zero could have counted. Its energy hasn't been tested against measurement."], "values": {"unscreened_plasma_energy_of_free_electrons_eV": 4.31, "least_unscreened_plasma_energy_over_polarisations_eV": 2.69, "polarisation_of_plasmon_and_onset": "along b", "lowest_plasmon_eV": 10.39, "interband_onset_eV": null, "reflectance_percent": {"450 nm": 59, "550 nm": 59, "633 nm": 58, "650 nm": 58}, "permittivity_at_633_nm": {"ε1": 5.4, "ε2": 31}, "interband_ε2": {"0.5 eV": 53, "0.75 eV": 30, "1 eV": 27, "1.25 eV": 25, "1.5 eV": 27, "2 eV": 31, "3 eV": 19, "5 eV": 7.3}, "colour_CIELAB": {"L*": 81, "a*": -1, "b*": 0, "C*": 1}, "sunlight_absorbed_by_an_opaque_piece_percent": 41, "daylight_through_a_10_nm_film_percent": 15, "width_of_hyperbolic_range_eV": 0.0, "absorption_of_a_small_sphere_in_water_um2_per_um3": {"400 to 700 nm": 10, "700 to 1350 nm": 4.2}, "mean_interband_ε2_from_800_to_2500_nm": 29}, "structure": {"cell": {"a": 4.622, "b": 4.904, "c": 9.283}, "sites": [["La", "4i", 0, 0, 0.3098], ["Ni", "2b", 0, 0.5, 0.5], ["Ru", "4g", 0, 0.252, 0]], "relaxed_in": "r²SCAN", "starting_structure": "a calculated one from the Alexandria database"}, "ground_state": {"method": "r²SCAN", "program": "dft", "energy_above_hull_meV_per_atom": 49, "magnetic_order": "none"}, "notes_on_the_results": {"notes": ["The free electrons' plasma energy is 4.31 eV (4.3 along a, 5.5 along b and 2.7 along c). The plasmon is given for light polarised along b, where the crystal conducts best. That polarisation's ε₁ first rises through zero at 1.34 eV, but with an ε₂ of 30 that is too damped to count as a plasmon. The lowest zero that is sharp, or has little loss, is the plasmon at 10.39 eV.", "Up to 8 eV, the mean ε₂ of the transitions between bands has a local peak of 31 at 2.0 eV. For light polarised along b, the ε₂ of the transitions between bands is already over 1 at 0.3 eV, the lowest energy that is looked at, so no onset is given. A clear window, in which it stays under 1 just above the plasmon, is looked for only where the plasmon lies under 5 eV.", "At 633 nm, by axis, ε is 6.7 + 28i along a, −0.94 + 38i along b and 11 + 28i along c. Depending on the polarisation, it reflects 56% along a, 64% along b and 55% along c, a contrast of 9 points.", "The absorption of a small sphere of it in water has no strong, clear peak between 0.5 and 5 eV, but rises to 70 μm² per μm³ by 5 eV. The sphere's plasmon needs ε₁ near −3.5 and a small ε₂.", "From 0.59 eV to 1.34 eV, ε₁ is negative for one polarisation and positive for another, and that is the widest of several such stretches. But to count as hyperbolic it has to be larger in size than ε₂ in both, and no such range is 0.05 eV wide. Within that stretch it comes nearest at 0.90 eV, where ε is −2.4 + 39i along a, −25 + 34i along b and 16 + 22i along c."]}, "run_times": {"this_property": ["r²SCAN single point with independent-particle optics (5 atoms, 600 k-points, 107 bands, k·p interpolation between the k-points): 1.7 min on 4 vCPUs (AMD EPYC)."]}}